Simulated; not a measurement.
{"formula": "CuSO4·H2O", "space_group": "P-1", "property": "electronic permittivity and Born charges", "method": {"name": "HSE06 perturbation theory, with the ions held, on the structure from r²SCAN, in its magnetic order", "program": "dft", "known_error": "In our tests of HSE06 on 15 magnetic insulators, beside four in which it gave no value or didn't finish, the electronic permittivity was typically 6% from the measured one, and no crystal's mean error was much over 10%, except in two compounds of Eu, whose values were 20 and 51% too high, but no tested crystal was molecular or hydrogen-bonded."}, "notes": ["The indices and the reflectance, at normal incidence, hold well below the gap and above the vibrations, and the polarisability is by Clausius and Mossotti's relation. A single permittivity is a mean over directions, and the single index and the reflectance follow from the mean electronic permittivity. The principal indices are listed lowest first, and the birefringence is their spread.", "Tensors have x along a and y in the plane of a and b, and a Born tensor is that of the atom at its site's listed position, with a row for each direction of the field. An element's sites are numbered in the structure's order.", "The structure's stability wasn't tested in HSE06.", "The remaining notes are on the crystal's structure and ground state.", "r²SCAN can choose the wrong magnetic order, or give one to a crystal that really has none."], "caution": "The crystal's structure or ground state is in some doubt; see the notes after the results.", "structure": {"cell": {"a": 5.002, "b": 5.213, "c": 7.647, "alpha": 110.36, "beta": 107.89, "gamma": 87.95}, "sites": [["Cu", "1a", 0, 0, 0], ["Cu", "1h", 0.5, 0.5, 0.5], ["H", "2i", 0.006, 0.451, 0.6746], ["H", "2i", 0.1915, 0.58, 0.2111], ["S", "2i", 0.3879, 0.0796, 0.7611], ["O", "2i", 0.1493, 0.4635, 0.2787], ["O", "2i", 0.254, 0.1778, 0.918], ["O", "2i", 0.2792, 0.211, 0.6156], ["O", "2i", 0.301, 0.8394, 0.1487], ["O", "2i", 0.338, 0.7768, 0.6746]], "relaxed_in": "r²SCAN", "starting_structure": "a measured one from the Crystallography Open Database"}, "values": {"electronic_permittivity": 2.75, "refractive_index": 1.66, "principal_refractive_indices": [1.612, 1.661, 1.701], "birefringence": 0.089, "reflectance_below_the_gap": 0.061, "electronic_polarisability_Å3_per_formula_unit": 7.8, "electronic_permittivity_tensor": [[2.87, -0.07, -0.04], [-0.07, 2.71, -0.07], [-0.04, -0.07, 2.68]], "born_charges_e": [{"site": "Cu1", "mean": 2.26, "tensor": [[2.83, 0.07, 0.2], [-0.01, 1.85, -0.15], [-0.03, -0.48, 2.11]]}, {"site": "Cu2", "mean": 2.18, "tensor": [[1.93, -0.27, -0.01], [-0.32, 2.28, 0.12], [-0.18, -0.03, 2.34]]}, {"site": "H1", "mean": 0.63, "tensor": [[0.94, -0.21, -0.15], [-0.29, 0.6, 0.12], [0.04, -0.01, 0.34]]}, {"site": "H2", "mean": 0.66, "tensor": [[0.54, 0.31, -0.14], [0.34, 0.97, -0.21], [-0.18, -0.18, 0.47]]}, {"site": "S", "mean": 3.85, "tensor": [[4.05, -0.27, -0.39], [0.1, 3.75, -0.43], [0.23, 0.49, 3.74]]}, {"site": "O1", "mean": -1.12, "tensor": [[-1.18, -0.03, -0.05], [0.03, -1.08, 0.04], [-0.15, 0.09, -1.09]]}, {"site": "O2", "mean": -1.57, "tensor": [[-2.07, -0.09, 1.05], [-0.17, -1.01, 0.17], [0.8, 0.04, -1.63]]}, {"site": "O3", "mean": -1.53, "tensor": [[-1.28, 0.21, 0.01], [0.14, -1.89, 0.77], [-0.05, 0.58, -1.42]]}, {"site": "O4", "mean": -1.62, "tensor": [[-2.35, -0.06, -0.65], [-0.07, -1.26, 0.2], [-0.68, 0.14, -1.26]]}, {"site": "O5", "mean": -1.51, "tensor": [[-1.01, 0.25, 0.21], [0.09, -2.15, -0.63], [0.1, -0.88, -1.37]]}]}, "ground_state": {"method": "r²SCAN", "program": "dft", "energy_above_hull_meV_per_atom": 0, "magnetic_order": "antiferromagnetic"}, "notes_on_the_results": {"notes": ["The remaining notes are on the crystal's structure and ground state.", "Without a U, the gap in r²SCAN of a compound with moments on an open d shell can be several times too narrow."]}, "run_times": {"this_property": ["HSE06 single point (36 atoms, 18 k-points, spin-polarised): 47 s on 16 vCPUs (AMD EPYC).", "HSE06 DFPT permittivity and Born charges with their ground state (36 atoms, 18 k-points, further k-points of its own for the field's response, spin-polarised): 6.5 min on 32 vCPUs (AMD EPYC).", "Together these used 3.7 vCPU-hours."]}}